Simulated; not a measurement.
{"formula": "CeNiGa6", "space_group": "P4/mmm", "property": "orbital make-up of the electronic states", "method": {"name": "r²SCAN, with Löwdin's projections of the states", "program": "our DFT code", "known_error": "In our tests on 61 crystals, our DFT code and VASP agreed within 0.05 eV on a centre and 1 point on a share nine times in ten, but another choice of orbitals often changes a share by 10 to 60% of itself, and typically moves a centre by 0.1 eV, or by 0.3 for an early metal's d and 0.7 for a metal's p."}, "notes": ["Our DFT code projects the states on free atoms' orbitals, made orthogonal by Löwdin's method, and our own script averages over energy, so counts and shares are approximate.", "A shell's centre is the mean energy of the middle 80% of its filled states, over all its element's atoms, and its marks are the means around their 10% and 90% points. Its count includes its share of the bonds, so a formally empty shell has one too.", "Energies are from the Fermi level, and states are counted down to −12 eV, or −17 for Ce 5d, Ga 4s and Ga 4p. A shell may have gaps between its marks, so its centre is a mean and needn't be a level. Weight in a distant band can pull a mark far out, and the centre too.", "Densities of states are of both spins, and are converged to about 5%, except beside narrow peaks and in dips. Those at the Fermi level are averaged over about 0.1 eV, so beside a steep edge they take in its tail.", "The rest of the states lies in shells that aren't named, such as most elements' outer s, or in no orbital, as between the atoms. Most metals' empty p shells aren't projected on, so their neighbours' counts and shares take in part of that weight.", "The d shell of Ce is wide enough to take in part of the neighbours' states, so its weight in the filled states and at the Fermi level can be too high.", "These states are calculated without spin–orbit coupling, which would split Ce 4f.", "The remaining notes are on the crystal's structure and ground state.", "r²SCAN leaves the 4f electron of trivalent Ce at the Fermi level, which can make an insulator a metal. A partly filled 4f shell has several states in r²SCAN, and a calculation can end in one that is up to 0.1 eV per atom above the lowest.", "r²SCAN can give a metal moments that are too large, or that the real one lacks, and can choose the wrong order."], "caution": "The crystal's structure or ground state is in some doubt; see the notes after the results.", "structure": {"cell": {"a": 4.253, "c": 7.821}, "sites": [["Ce", "1a", 0, 0, 0], ["Ni", "1b", 0, 0, 0.5], ["Ga", "2h", 0.5, 0.5, 0.1527], ["Ga", "4i", 0, 0.5, 0.3362]], "relaxed_in": "r²SCAN", "starting_structure": "a calculated one from the Materials Project"}, "values": {"filled_shells": {"Ce 5d": {"electrons_per_atom": 2.1, "centre_eV": -2.88, "lower_mark_eV": -7.8, "upper_mark_eV": -0.6}, "Ce 4f": {"electrons_per_atom": 1.2, "centre_eV": -0.48, "lower_mark_eV": -1.6, "upper_mark_eV": -0.1}, "Ni 3d": {"electrons_per_atom": 8.9, "centre_eV": -2.24, "lower_mark_eV": -3.5, "upper_mark_eV": -1.3}, "Ga 4s": {"electrons_per_atom": 1.0, "centre_eV": -7.07, "lower_mark_eV": -10.3, "upper_mark_eV": -2.8}, "Ga 4p": {"electrons_per_atom": 2.1, "centre_eV": -3.85, "lower_mark_eV": -8.7, "upper_mark_eV": -1.0}}, "states_at_the_fermi_level_per_eV_per_atom": 0.38, "mean_states_per_eV_per_atom_in_ranges_from_the_fermi_level": {"−1.5 to 0 eV": 0.45, "−0.3 to 0 eV": 0.42, "0 to 0.3 eV": 0.43, "0 to 1.5 eV": 1.04}, "shares_at_the_fermi_level_percent": {"Ce 4f": 38, "Ga 4p": 33, "Ce 5d": 10, "Ga 4s": 9, "Ni 3d": 8, "the rest": 3}, "states_at_the_fermi_level_per_eV_per_atom_of_its_element": {"Ce 5d": 0.29, "Ce 4f": 1.16, "Ni 3d": 0.25, "Ga 4s": 0.048, "Ga 4p": 0.17}}, "ground_state": {"method": "r²SCAN", "program": "our DFT code", "energy_above_hull_meV_per_atom": 0, "magnetic_order": "antiferromagnetic", "kind_of_order_is_decided_in_this_method": false}, "notes_on_the_results": {"notes": ["Within 1.5 eV of the Fermi level the density of states, per eV and atom and averaged over about 0.1 eV, is highest (2.04) at +1.35 eV. Within 1.5 eV of the Fermi level it is lowest (0.36) at −0.70 eV.", "The remaining notes are on the crystal's structure and ground state.", "The magnetic order is undecided, since the states that were compared may fill their orbitals differently."]}, "run_times": {"this_property": ["Our DFT code, r²SCAN single point with density of states (16 atoms, 180 k-points, 1,089-point k-mesh for the density of states, spin-polarised): 74 s on 16 vCPUs (AMD EPYC)."]}}